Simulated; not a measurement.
{"formula": "ZrTa3C4", "space_group": "I4/mmm", "property": "electric field gradients and quadrupole couplings", "method": {"name": "r²SCAN", "program": "dft", "known_error": "In our tests on 74 crystals, 83 quadrupole couplings of various elements lay typically 10% from the measured ones, and within 25% four times in five, though small ones can be far off."}, "notes": ["The gradients are for atoms at rest. Vzz is the tensor's principal value of largest size. A coupling is the size of eQVzz/h, for the isotope's tabulated quadrupole moment Q (Stone, IAEA, INDC(NDS)-0833, 2021). A site's number counts its element's sites in the structure's order.", "Spin–orbit coupling is left out, which can move the gradients at and beside Ta. In our tests it moved some heavy elements' by next to nothing, and Bi's in Bi₂Se₃ by over half."], "caution": "Some of these results are doubtful; see the notes after them.", "structure": {"cell": {"a": 4.518, "c": 9.025}, "sites": [["Zr", "2a", 0, 0, 0], ["Ta", "2b", 0, 0, 0.5], ["Ta", "4d", 0, 0.5, 0.25], ["C", "4c", 0, 0.5, 0], ["C", "4e", 0, 0, 0.2532]], "relaxed_in": "r²SCAN", "starting_structure": "a calculated one, made by putting other elements into a structure from the Materials Project or the Crystallography Open Database and relaxing it with the learned potential PET-OMat"}, "values": {"sites": {"Zr": {"Vzz_1e21_V_per_m2": 2.72, "asymmetry": 0.0, "isotope": "91Zr", "quadrupole_coupling_size_MHz": 11.6, "highest_NQR_line_MHz": 3.48}, "Ta1": {"Vzz_1e21_V_per_m2": -3.56, "asymmetry": 0.0, "Vzz_axis": "along c (towards a neighbouring C)", "isotope": "181Ta", "quadrupole_coupling_size_MHz": 273, "highest_NQR_line_MHz": 58.5}, "Ta2": {"Vzz_1e21_V_per_m2": -3.02, "asymmetry": 0.0, "Vzz_axis": "along c (towards a neighbouring C)", "isotope": "181Ta", "quadrupole_coupling_size_MHz": 231, "highest_NQR_line_MHz": 49.5}, "C1": {"Vzz_1e21_V_per_m2": -0.33, "asymmetry": 0.58}, "C2": {"Vzz_1e21_V_per_m2": -0.18, "asymmetry": 0.0}}}, "ground_state": {"method": "r²SCAN", "program": "dft", "energy_above_hull_meV_per_atom": 17, "magnetic_order": "none"}, "notes_on_the_results": {"notes": ["By Löwdin's projections, Ta1's d orbitals hold 3.69 electrons, and dxy + dx²−y² − (dxz + dyz)/2 − dz² is +0.02, with z along the axis of Vzz; Ta2's d orbitals hold 3.68 electrons, and dxy + dx²−y² − (dxz + dyz)/2 − dz² is −0.02, with z along the axis of Vzz. These counts move charge from anions to cations, so they compare only between sites with like neighbours, and to about 0.03 electron. A positive imbalance makes Vzz more positive, but uneven p orbitals, which aren't counted, often outweigh it.", "At Zr, C1 and C2, a coarser mesh of k-points may change the gradient by up to a quarter, or by 0.04 × 10²¹ V/m² where it is small."]}, "run_times": {"this_property": ["r²SCAN single point with electric field gradients (8 atoms, 4,500 k-points): 8 s on 16 vCPUs (AMD EPYC).", "r²SCAN single point with electric field gradients (8 atoms, 2,025 k-points): 13 s on 4 vCPUs (AMD EPYC).", "r²SCAN single point (8 atoms, 972 k-points): 12 s on 4 vCPUs (AMD EPYC).", "Together these used 3.8 vCPU-minutes."]}}